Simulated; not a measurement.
{"formula": "Tl2BaTe2", "space_group": "R-3m", "property": "refractive index and optical absorption", "method": {"name": "r²SCAN with spin–orbit coupling, by independent particles, with the shift that would give HSE06's gap without the coupling, and without excitons, local fields or phonons", "program": "dft", "known_error": "In our tests it missed 15 measured gaps of compounds of Tl, Pb or Bi by 0.4 eV on average, mostly too low, and eight refractive indices were 4% too high."}, "notes": ["Each transition is smeared by 0.1 eV, which limits how well an onset is placed.", "The remaining notes are on the crystal's structure and ground state.", "The gap in r²SCAN+rVV10 is typically 20 to 30% too narrow, by our tests.", "With spin–orbit coupling a gap in r²SCAN+rVV10 is usually too narrow, so it needn't be nearer the real one than the gap without."], "caution": "Some of these results are doubtful; see the notes after them.", "values": {"refractive_index_at_long_wavelengths": 3.08, "electronic_permittivity": 9.49, "refractive_index_at_589_nm": 3.89, "refractive_index_at_589_nm_by_polarisation": {"across c": 4.05, "along c": 3.54}, "birefringence_at_long_wavelengths": 0.244, "birefringence_at_589_nm": 0.516, "abbe_number": null, "onset_of_direct_absorption_at_1_per_μm_eV": 1.69, "onset_above_band_gap_eV": 0.14, "onset_of_direct_absorption_at_10_per_μm_eV": 2.22, "direct_absorption_at_589_nm_per_μm": 7.2, "efficiency_of_an_ideal_solar_cell_0.5_μm_thick_by_direct_absorption_percent": 27.1}, "structure": {"cell": {"a": 4.854, "c": 28.055}, "sites": [["Tl", "6c", 0, 0, 0.2012], ["Ba", "3a", 0, 0, 0], ["Te", "6c", 0, 0, 0.4066]], "relaxed_in": "r²SCAN+rVV10", "starting_structure": "a calculated one from the Alexandria database"}, "ground_state": {"method": "r²SCAN+rVV10", "program": "dft", "energy_above_hull_meV_per_atom": 19, "magnetic_order": "none"}, "notes_on_the_results": {"notes": ["Every transition is moved up by 0.19 eV, which without the coupling would make the least direct gap 2.22 eV, as in HSE06. The coupling narrows r²SCAN's least direct gap by 0.66 eV, to 1.37 eV, which the shift makes 1.56 eV. It narrows r²SCAN's band gap by 0.23 eV, and the same change turns the 1.78 eV in HSE06 into 1.55 eV.", "Some polarisation reaches 1 per μm at 1.63 eV, and at 1.91 eV all of them do, a spread of 0.28 eV. By axis, it is first reached at 1.63 eV across c and 1.91 eV along c.", "Up to 9 eV, the mean ε₂, smoothed by 0.1 eV, has a peak of 20 at 3.8 eV.", "Light of 589 nm lies above the direct gap, so the index there is the real part of a complex one, which we haven't tested and which can change fast with the wavelength. The mean index rises by 0.2361 from 656 to 486 nm, for an Abbe number of 12.2, which doesn't count, since the crystal absorbs at or near those wavelengths.", "Sunlight (AM1.5G) offers 27.3 mA/cm² above the band gap of 1.55 eV, of which a film 500 nm thick on a mirror, with no reflection at its front, absorbs 23.6. With only the radiative loss of a perfect absorber with that gap, a film's efficiency would be 27.1%.", "Without the coupling, by the same functional and shift, absorption would reach 1 per μm at 2.41 eV, which is 0.63 eV above its band gap of 1.78 eV; the index at 589 nm would be 3.53; a film's efficiency would be 10.3%."]}, "run_times": {"this_property": ["r²SCAN single point, 2 runs (5 atoms): 4 s (242 k-points) and 6 s (50 k-points) on 4 vCPUs (Intel Xeon).", "r²SCAN single point with band energies, 2 runs (5 atoms, 50 k-points): 4 s (bands at 33 k-points) and 8 s (bands at 57 k-points) on 4 vCPUs (Intel Xeon).", "HSE06 single point with band energies (5 atoms, 50 k-points, bands at 3 k-points): 12 s on 16 vCPUs (AMD EPYC).", "r²SCAN+SOC single point with band energies (5 atoms, 50 k-points, with a search for the band edges over many further k-points): 6 s on 16 vCPUs (Intel Xeon).", "r²SCAN+SOC single point with independent-particle optics (5 atoms, 196 k-points, 12,544-point k-mesh for the optics, 144 bands): 11 min on 16 vCPUs (AMD EPYC).", "r²SCAN single point with independent-particle optics (5 atoms, 196 k-points, 12,544-point k-mesh for the optics, 72 bands): 38 s on 16 vCPUs (Intel Xeon).", "r²SCAN single point with independent-particle optics (5 atoms, 100 k-points, 72 bands, k·p interpolation between the k-points): 19 s on 4 vCPUs (AMD EPYC).", "Together these used 3.3 vCPU-hours."]}}